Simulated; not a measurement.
{"property": "energy of a planar fault", "host": "Os", "host_structure": "hcp", "fault": "I2 stacking fault on (0 0 0 1)", "condition": "+2% of biaxial strain", "series": ["The I2 stacking fault on (0 0 0 1) in hcp Os, by biaxial strain"], "definition": "The energy is the excess over the perfect crystal, for each unit of the fault's area. The strain lies in the fault's plane, and the crystal is free along the normal.", "method": "r²SCAN, with plane waves and PAW, in a periodic cell of 12 atoms with no vacuum, and one fault in its 26 Å. The stacking defines the structure, so none was searched for. The atoms and the cell relaxed along the normal, keeping the threefold symmetry. The plane waves faded out smoothly about a cutoff of 540 eV, with Gaussian smearing of 0.2 eV, and energies are taken to zero width. It was relaxed on 22×22×3 (generalised) k-points, and its energy is on 40×40×5 (generalised). The DFT code's search for lower electronic states ran on each final structure, and included magnetic ones. PBEsol, RPBE and LDA repeated it as single points on r²SCAN's structures, at 330, 330 and 330 eV. The structures were scaled by 0.997 for PBEsol, 1.010 for RPBE and 0.992 for LDA, which brings the pure host to that functional's own volume. There is no spin–orbit coupling, and no vibration or temperature. Neighbours are listed out to 3.26 Å, or to 1.22 times the nearest one's distance if that is more.", "known_errors": "Against measured intrinsic faults in eight fcc metals, three of them from compilations, the median error was 7% (11 mJ/m²) in r²SCAN, 9% in PBEsol and 21% in RPBE. Other stackings weren't checked, nor any hcp metal but Co. Cells half as long again moved 14 faults' energies by 1.2 mJ/m² (0.5%) on average, and at most by 9 (2.5%). A metal's expansion is an estimate, corrected by the finer mesh's stress and a guessed stiffness, and can differ by 0.05 Å from its relaxed structure's. The effect of strain or of carriers hasn't been checked against measurements.", "fault_energy_mJ_per_m2": {"r2SCAN": 915, "PBEsol": 879, "RPBE": 811, "LDA": 897}, "agreement": "The methods agree on the sign. They span 104, or 12% of their mean size.", "at_the_fault_r2SCAN": {"energy_for_each_cell_of_the_plane_meV": 385.7, "area_of_that_cell_ang2": 6.76, "on_the_coarser_mesh_mJ_per_m2": 922, "expansion_along_the_normal_ang": 0.09, "layers_by_cubic_or_hexagonal_stacking": "hhhhhcchhhhh", "nearest_inequivalent_atoms": [{"element": "Os", "height_ang": -5.38, "stacking": "hexagonal", "neighbours_ang": "3 Os at 2.662, 3 Os at 2.684, 6 Os at 2.793", "bader_charge_e": 0.01}, {"element": "Os", "height_ang": -3.26, "stacking": "hexagonal", "neighbours_ang": "3 Os at 2.662, 3 Os at 2.679, 6 Os at 2.793", "bader_charge_e": 0.02}, {"element": "Os", "height_ang": -1.12, "stacking": "cubic", "neighbours_ang": "3 Os at 2.679, 3 Os at 2.758, 6 Os at 2.793", "bader_charge_e": -0.02}]}, "perfect_crystal_r2SCAN": {"space_group": "P6_3/mmc (194)", "unstrained_cell_to_which_the_indices_refer": {"a_ang": 2.738, "b_ang": 2.738, "c_ang": 4.318, "alpha": 90.0, "beta": 90.0, "gamma": 120.0}, "bulk_modulus_at_fixed_shape_and_sites_GPa": 427, "stress_xx_yy_zz_GPa_tension_positive": [15.8, 15.8, 0.0], "atoms": [{"element": "Os", "neighbours_ang": "6 Os at 2.676, 6 Os at 2.793", "bader_charge_e": 0.0}]}, "structure_r2SCAN": {"space_group": "R-3m (166)", "cell_ang": [[2.793, 0.0, 0.0], [1.396, 2.419, 0.0], [-1.396, -0.806, 25.719]], "atoms_ang": ["Os 0.000 0.000 -0.043", "Os 1.396 0.806 2.090", "Os 0.000 0.000 4.226", "Os 1.396 0.806 6.372", "Os 0.000 0.000 8.490", "Os 1.396 0.806 10.628", "Os 2.793 1.612 12.867", "Os 0.000 0.000 15.005", "Os 2.793 1.612 17.123", "Os 0.000 0.000 19.269", "Os 2.793 1.612 21.405", "Os 0.000 0.000 23.538"]}, "run_times": ["r²SCAN relaxation of the perfect crystal, in the DFT code (2 atoms): 24 s on 8 vCPUs (AMD EPYC).", "r²SCAN relaxation of a fault, with single points of it and of the perfect crystal, in the DFT code (12 atoms): 708 s on 16 vCPUs (AMD EPYC 9755).", "PBEsol search for the perfect crystal's volume, in the DFT code (2 atoms): 12 s on 8 vCPUs (AMD EPYC).", "PBEsol single points on r²SCAN's structures, in the DFT code (12 atoms): 144 s on 16 vCPUs (AMD EPYC 9755).", "RPBE search for the perfect crystal's volume, in the DFT code (2 atoms): 15 s on 8 vCPUs (AMD EPYC).", "RPBE single points on r²SCAN's structures, in the DFT code (12 atoms): 242 s on 16 vCPUs (Intel Xeon Platinum 8375C).", "LDA search for the perfect crystal's volume, in the DFT code (2 atoms): 12 s on 8 vCPUs (AMD EPYC).", "LDA single points on r²SCAN's structures, in the DFT code (12 atoms): 161 s on 16 vCPUs (AMD EPYC 9755)."]}